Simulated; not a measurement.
{"fragment": "Al(CH3)2Cl", "formula": "AlC2H6Cl", "covered_by": "I*, 10 in the cell, or 6.8 a nm²", "face": "θ-CuAl₂(001)", "about": "Part of a network of reactions for the thermal atomic layer deposition of CuAl2 on itself. The slab was cut from the crystal at rev-vdW-DF2's lattice (a = 6.044, c = 4.870 Å), and is 7.1 Å thick, with its lowest 55% of atoms held and Al outermost. In rev-vdW-DF2 it had the lowest surface energy of 29 endings of 9 low-index faces that aren't polar, each in its smallest cell, at chemical potentials midway between those of the film's equilibria with its two neighbouring solids. In rev-vdW-DF2's tests of this slab with Cl, CO and an adatom, a finer k-mesh than the energies' moved an energy of adsorption by up to 0.07 eV (5.8%), a wider cell (where the site was the same) by 0.02 eV (1.8%), and more held layers by 0.10 eV (8.0%), where the percentages are of those energies' mean size. The film is taken to be this form of the crystal, though it may grow in another, or be amorphous.", "method": "Plane-wave PAW DFT in our DFT code. rev-vdW-DF2 made the structures and vibrations, from starts that learned potentials proposed, and r²SCAN+rVV10, optB88-vdW and RPBE are single points on those structures. optB88-vdW is close kin to rev-vdW-DF2, so their agreement shows little. RPBE has no dispersion, so it binds large fragments too weakly, to the slab and to each other. A star marks what is adsorbed. Energies are electronic, with no zero-point energy unless they say so. PET-MAD ran with D3 dispersion. The slab is Al64Cu24, with its lowest 48 atoms held, in a cell of 1.46 nm² by 27.5 Å, with a dipole correction. Its k-mesh is 3×3 for structures and 3×3 for energies, which are extrapolated from a Gaussian smearing of 0.2 eV. Each energy had a search for lower electronic states. rev-vdW-DF2's also tested for a magnet, and the other methods have spin only where it found one. In a bond or a structure the slab's atoms are marked (s) and the layer's (l), and z is from the slab's highest atom under the layer alone. Atoms count as bonded within 1.22 times the sum of their covalent radii plus 0.1 Å, and hollows of different stacking aren't told apart. Wavenumbers are with the slab held still, so by the reduced mass the stretch of a bond to one of its atoms is too low, by up to about half where that atom is much the lighter. The layer is held still too, so the stretch of a heavy atom's bond to one of its light atoms can be several times too low. The layer's copies are spectators, and whatever the equation names is added to them. Every structure has that same count, which stay whole on the slab but are arranged anew, and its energy is taken against the layer alone, as its own search arranged it, which needn't be the lowest way. What is added can squeeze the spectators into the rest of a small cell, which can cost more than on a wide face at this coverage. Only a metal atom that is added, bare or in a complex, may bond to spectators, and not if one of its ligands is their like. Any other bond to one counts as another species, and so as another step. Whether such a layer would form, or last at a process's temperature, isn't tested here.", "the_layer_alone_in_rev-vdW-DF2": {"copies_by_their_bonds": {"I to 1 Al": 5, "I to 2 Al": 3, "I to 3 Al": 2}}, "known_errors": ["Against 9 binding energies of H, O and small molecules on Ru, Rh and Ir, derived from measurements, the mean absolute error was 0.33 eV (29% of the mean size) in rev-vdW-DF2, 0.49 (43%) in r²SCAN+rVV10, 0.33 (29%) in optB88-vdW and 0.29 (25%) in RPBE. In rev-vdW-DF2, all of them were too strong. RPBE's error is mostly that of NH₃ and two alkanes, which it binds too weakly or not at all. In rev-vdW-DF2, 7 differences between them of over 0.2 eV (0.61 on average) were 25% off, and 100% had the right sign. So rev-vdW-DF2 missed our pass mark (0.2 eV and 25%, with differences under 50% off and 85% right in sign). Trends between faces are barely tested. No measured case had a halogen, a precursor or a large ligand, or was on Mo or a compound.", "In all 26 whole reactions that were checked against tabulated enthalpies (of metal halides, carbonyls and RuO₄), all four methods put the way from the gaseous precursor to the film too far uphill, by a mean 1.6 to 1.9 eV a molecule (47% to 57% of the mean size). Their spread doesn't show this error, and how it's shared among the steps is unknown.", "That check is of clean faces. Among spectators only two values were checked, water's binding among O on Ru and CO's barrier to burning among O on Rh (with 0.44 of a layer, against the measured 0.5), and the mean absolute error was 0.18 eV (20% of the mean size) in rev-vdW-DF2, 0.33 (37%) in r²SCAN+rVV10, 0.18 (21%) in optB88-vdW and 0.27 (30%) in RPBE. These are too few for a pass.", "A lower arrangement may exist. A fragment that is no step's reactant has seldom had such a start.", "Of 161 random states and tops on covered faces, a search twice as long from another seed found one lower by over 0.1 eV for 29 (18%), by 1.12 eV at most, and only a higher one for 25. It found one for 1 of the 2 that had none.", "In 14 random cases with no spin in the narrower cells, VASP's r²SCAN+rVV10 gave the saddles' heights over their two ends within 0.008 eV of this program's on average (1.0% of their mean size), and 0.04 eV at worst."], "search": "The learned potential PET-MAD relaxed 112 starts, and then 96 changes to the lowest. The starts brought the free molecule down onto the layer or into a hole in it, or took its poses from the clean face, so a lower form may lie behind a barrier. Some were set aside, as two spectators came within bonding distance (18 starts); one of the slab's atoms left its site (9 starts); a spectator rose out of contact with the slab (4 starts). Another learned potential relaxed the lowest again. DFT relaxed 5 of the proposed structures.", "reaction": "Al(CH3)2Cl(g) → Al(CH3)2Cl*", "its_energy_eV": {"covered": {"rev-vdW-DF2": -0.58, "r²SCAN+rVV10": -0.65, "optB88-vdW": -0.7, "RPBE": 0.08, "range": "0.78 eV, 155% of their mean size (0.12 eV without RPBE)", "signs": "differ, but only by RPBE's"}, "clean": {"rev-vdW-DF2": -1.33, "r²SCAN+rVV10": -1.44, "optB88-vdW": -1.39, "RPBE": -0.57}}, "rise_from_the_clean_face_eV": {"rev-vdW-DF2": 0.75, "r²SCAN+rVV10": 0.79, "optB88-vdW": 0.69, "RPBE": 0.65, "range": "0.14 eV, 19% of their mean size (0.10 eV without RPBE)", "signs": "agree"}, "in_rev-vdW-DF2": {"bonded": "it lies clear of the slab; Al to a spectator's I", "bonded_on_the_clean_face": "Al to 2 Al; Cl to 1 Al", "bonds_to_the_slab_Å": "none, and the nearest contact is 4.40 Å", "own_bonds_Å": {"Al1–C2": 1.96, "Al1–C6": 1.96, "Al1–Cl10": 2.17}, "bader_charge_e": -0.04, "bader_charges_e": {"Al1": 2.25, "C2": -0.72, "C6": -0.72, "Cl10": -0.83}, "work_function_eV": {"the_layer_alone": 4.96, "with_it": 5.27}, "wavenumbers_cm-1": "25 36 43 70 87 94 109 118 154 162 176 401 570 582 621 671 695 715 1182 1184 1393 1394 1400 1405 2926 2931 2994 2997 3012 3014", "to_the_nearest_spectators_Å": ["Al1–I(l) 3.00", "H8–I(l) 3.39", "H9–I(l) 3.40"], "structure_Å": "Al1 0.00 0.00 5.17; C2 0.31 -1.65 6.17; H3 0.27 -1.45 7.25; H4 1.30 -2.08 5.96; H5 -0.45 -2.42 5.96; C6 1.27 1.47 4.93; H7 1.12 2.22 5.72; H8 1.15 1.99 3.97; H9 2.32 1.13 4.99; Cl10 -2.08 0.63 5.07; I(l) 0.12 -1.45 2.55; I(l) 0.24 4.90 2.49; I(l) 3.82 -0.65 2.52"}, "notes": ["Al(CH3)2Cl* is bound differently on the clean face (Al to 2 Al; Cl to 1 Al), so the two faces' values are of unlike states."], "run_times": ["a search for a fragment's layers with the learned potential PET-MAD (104 atoms): 2,103 s on 16 vCPUs (AMD EPYC).", "anneals by molecular dynamics, and relaxations with a learned potential, and not DFT (98 atoms): 121 s on one shared H100.", "relaxations with a learned potential, and not DFT, 2 runs (98 to 108 atoms): 1 s each on one shared H100.", "rev-vdW-DF2 relaxation of a slab in our DFT code, 9 runs (98 to 108 atoms): 152 to 1,061 s each on 16 vCPUs (AMD EPYC, Intel Xeon).", "rev-vdW-DF2 single point on a slab in our DFT code, with a search for lower electronic states, 4 runs (98 to 108 atoms): 47 to 1,152 s each on 16 vCPUs (AMD EPYC, Intel Xeon).", "a search for a fragment's poses with the learned potential PET-MAD (98 atoms): 1,244 s on 16 vCPUs (AMD EPYC).", "a search for a fragment's poses among spectators with the learned potential PET-MAD (108 atoms): 1,180 s on 16 vCPUs (Intel Xeon).", "r²SCAN+rVV10 single point on a slab in our DFT code, with a search for lower electronic states, 2 runs (98 to 108 atoms): 124 to 254 s each on 16 vCPUs (AMD EPYC, Intel Xeon).", "optB88-vdW single point on a slab in our DFT code, with a search for lower electronic states, 2 runs (98 to 108 atoms): 54 to 76 s each on 16 vCPUs (AMD EPYC).", "RPBE single point on a slab in our DFT code, with a search for lower electronic states, 2 runs (98 to 108 atoms): 41 to 63 s each on 16 vCPUs (AMD EPYC).", "rev-vdW-DF2 force constants of an adsorbate by finite differences in our DFT code, 2 runs (108 atoms): 1,028 to 1,092 s each on 16 vCPUs (AMD EPYC)."]}